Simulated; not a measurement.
{"property": "XPS core-level shifts at a defect", "host": "silicon", "formula": "Si", "space_group": "Fd-3m", "defect": "S on a site of Si next to Se on a site of Si", "symbol": "S_Si–Se_Si(+2)", "charge": 2, "series": ["Core-level shifts of S in silicon", "Core-level shifts of Se in silicon", "Core-level shifts of the host's atoms around a guest on a site of Si next to Se on a site of Si in silicon"], "method": "Every value is calculated by DFT, and not measured, in the plane-wave PAW program VASP 6.6.1. The cell has 216 sites, on a lattice from r²SCAN in our DFT code, with one mean-value k-point, a cutoff of 320 eV and the PAW files S_GW, Se_GW and Si_GW. The start is the lowest state of this charge in an earlier search of many sites, shapes and spins, in r²SCAN and HSE06. Its relaxation is in the meta-GGA r²SCAN, as a closed shell. That state's bonds, charges and core levels are used to choose at most three atoms, within 5.5 Å of the defect. On that structure, r²SCAN, the screened hybrid HSE06 and the GGA PBEsol give each one's binding energy as the difference of two total energies (ΔSCF), without and with a whole core hole. Its electron leaves the cell, the valence electrons relax, and the atoms and the other core electrons are held. The hole has no spin, and there is no spin–orbit coupling. Such an energy holds a constant of the PAW file, so only its shift is given, from a reference in the same supercell. Our own code aligns each cell with the perfect one by its far atoms' core levels, and takes out the potential of a charged defect's images, as Kumagai and Oba's point charges (Phys. Rev. B 89, 195205) in the crystal's calculated static permittivity. The warm-ups start from neutral atoms' density, which in a charged cell draws a harmless warning from VASP's mixer (BRMIX).", "definitions": "A positive shift is to a higher binding energy. It's that between two peaks of one sample, with one Fermi level, in the limit of few defects. A defect that moves the Fermi level also moves all the peaks together, which isn't counted. A charged defect's own potential is counted, with no screening by free carriers or by a nearby defect of the other sign. The initial-state part is from the Kohn–Sham core level in the ground state, and the screening part is the rest, which is negative where the electrons screen the hole better than at the reference. The final state is the one that an SCF with a closed shell reached, and there are no satellites, widths or intensities. Few atoms lie beside a dilute defect, so a shift doesn't show that its peak could be seen. A small v is a vacancy.", "lab_check": "This method missed its lab check, whose mark was a mean miss of 25%. On 36 shifts of a host's atom with one or two known bonds changed, r²SCAN's mean miss was 0.63 eV, or 56% of the measured shifts' mean size (59% in HSE06 and 52% in PBEsol). Of the 34 that were measured at 0.3 eV or more, it gave 33 the right sign and 1 almost no shift, but it gave the smaller shift of Si–H in silicon the wrong sign. All are lines of O, C, Si, Ge or As, so no metal's line was checked, and none was measured at a lone defect in a bulk crystal. They are of the same bond at a surface, at an interface or in a film, where its strain, screening and charge differ. Our shift was too large in 13 of the 14 where our defect was charged (mostly O–H), and too small in 15 of the 22 where it was neutral. On 6 shifts between two forms of a guest, mostly in heavily doped or implanted samples, r²SCAN's mean miss was 2.55 eV (89%), with every sign right. Most of that miss is from two shifts in SiO₂ between forms of opposite charge, which it made about 2.5 times too large.", "known_error": "In our tests in r²SCAN, a cell about twice as large moved 35 shifts at 16 charged defects by a mean 0.02 eV (1.5% of their mean size) and at most 0.08, and 12 shifts at 6 neutral ones by a mean 0.04 eV (6%) and at most 0.15, at a deep defect in silicon. A cutoff of 600 eV with harder PAW files for the light elements moved 20 shifts by a mean 0.01 eV (0.7%). Like atoms' core levels in the perfect cells differ by up to 0.04 eV, and mostly by under 0.01, so a shift of under 0.1 eV means little. Searching 61 defects again, with three times the random moves, found a lower state at 7 of their 183 stable charges (4%).", "notes": ["With one k-point, atoms that should be alike beside a deep defect in silicon can differ in their places and shifts, and the most shifted of them is the one given. ", "In our tests on a few gas molecules, the frozen core of this PAW file for S made S 2p shifts about 6% larger than all-electron ΔSCF's in PySCF.", "In our tests on a few gas molecules, the frozen core of this PAW file for Si made Si 2p shifts about 10% larger than all-electron ΔSCF's in PySCF with bonds to F or Cl, and about 20% with bonds to O."], "lines": [{"line": "S 2p", "atom": "S1", "which": "the defect's own S", "neighbours_in_r²SCAN": "3 Si at 2.28 to 2.29 Å", "against": "the line of S_Si(0) in the same crystal", "note": "With the hole in the reference the far atoms feel only part of the charge that they do of a hole in the perfect crystal (66% in r²SCAN, 72% in HSE06 and 73% in PBEsol). So some charge may have fallen towards that hole, or another final state may lie close by, and this shift is less sure.", "shift_eV": {"r²SCAN": 0.56, "HSE06": 0.59, "PBEsol": 0.49}, "agreement_between_methods": "The three methods agree on the sign. They span 0.10 eV, or 18% of their mean size.", "parts_in_r²SCAN_eV": {"initial_state": 0.13, "screening": 0.43}, "alignment_and_images_included_in_r²SCAN_eV": 0.41, "reference_sites_in_r²SCAN": [{"neighbours": "4 Si at 2.39 to 2.49 Å"}]}, {"line": "Se 3d", "atom": "Se2", "which": "the defect's own Se", "neighbours_in_r²SCAN": "3 Si at 2.40 to 2.41 Å", "against": "the line of Se_Si(0) in the same crystal", "note": "With the hole in the reference the far atoms feel only part of the charge that they do of a hole in the perfect crystal (64% in r²SCAN, 72% in HSE06 and 62% in PBEsol). So some charge may have fallen towards that hole, or another final state may lie close by, and this shift is less sure.", "shift_eV": {"r²SCAN": 0.54, "HSE06": 0.58, "PBEsol": 0.48}, "agreement_between_methods": "The three methods agree on the sign. They span 0.10 eV, or 19% of their mean size.", "parts_in_r²SCAN_eV": {"initial_state": 0.22, "screening": 0.32}, "alignment_and_images_included_in_r²SCAN_eV": 0.4, "reference_sites_in_r²SCAN": [{"neighbours": "4 Si at 2.51 to 2.56 Å"}]}, {"line": "Si 2p", "atom": "Si3", "which": "the Si whose bonds the defect changes most, or one of several such, which is on or near a site of its own, 2.3 Å from the nearest part of the defect", "neighbours_in_r²SCAN": "1 S at 2.28 Å and 3 Si at 2.33 to 2.37 Å", "against": "the line of Si in the perfect crystal", "note": "With the hole the lowest empty level lies only 0.20 eV in PBEsol above the highest filled one, at this k-point. So some charge may have fallen towards that hole, or another final state may lie close by, and this shift is less sure.", "shift_eV": {"r²SCAN": 1.41, "HSE06": 1.47, "PBEsol": 1.28}, "agreement_between_methods": "The three methods agree on the sign. They span 0.19 eV, or 14% of their mean size.", "parts_in_r²SCAN_eV": {"initial_state": 1.39, "screening": 0.02}, "alignment_and_images_included_in_r²SCAN_eV": 0.41, "reference_sites_in_r²SCAN": [{"neighbours": "4 Si at 2.36 Å"}]}], "structure_in_r²SCAN": {"shape": "One S lies 0.52 Å from a 4-fold site of Si, with 3 Si at 2.28 to 2.29 Å. One Se lies on a 4-fold site of Si, with 3 Si at 2.40 to 2.41 Å. Those two atoms are 3.13 Å apart.", "largest_force_eV_per_Å": 0.01, "triplet_above_the_closed_shell_at_this_structure_and_k_point_eV": 0.9, "nearest_and_most_shifted_atoms": {"columns": "atom, x, y and z (Å from the defect's middle), and initial-state shift (eV; S 2p, Se 3d and Si 2p) from its own site in the perfect crystal, or for one of the defect's own atoms from its reference", "rows": ["S1 -0.902 0.904 0.902 +0.13", "Se2 0.902 -0.904 -0.901 +0.22", "Si3 0.698 2.056 2.052 +1.39", "Si4 -2.053 2.056 -0.698 +1.39", "Si5 -2.053 -0.700 2.053 +1.38", "Si6 2.237 -2.240 0.586 +1.25", "Si7 -0.586 -2.240 -2.236 +1.25", "Si8 2.237 0.589 -2.237 +1.25", "Si9 -0.652 3.395 3.395 +0.44", "Si10 -3.395 3.395 0.652 +0.44", "Si11 -3.395 0.649 3.395 +0.44", "Si12 0.813 -3.552 -3.552 +0.44", "Si13 3.552 -3.552 -0.813 +0.44", "Si14 3.551 -0.810 -3.551 +0.44", "Si15 3.472 -0.749 1.934 +0.62", "Si16 -1.934 -0.749 -3.472 +0.62", "Si17 -0.584 -2.077 3.301 +0.66", "Si18 -3.301 -2.077 0.584 +0.66"]}, "references": {"S_Si(0)": "One S lies on a 4-fold site of Si, with 4 Si at 2.39 to 2.49 Å.", "Se_Si(0)": "One Se lies on a 4-fold site of Si, with 4 Si at 2.51 to 2.56 Å."}, "primitive_cell_Å": ["0.0000 2.7221 -2.7221", "-2.7221 -2.7221 0.0000", "0.0000 2.7221 2.7221"], "supercell_matrix": [[-3, -6, -3], [-3, 0, 3], [-3, 0, -3]], "nearest_image_Å": 16.3}, "run_times": ["r²SCAN relaxation in VASP, with core levels and a triplet's single point, 3 runs (216 atoms): 613 to 1,051 s each on 16 vCPUs (AMD EPYC).", "r²SCAN relaxation of the perfect cell in VASP, with core levels and Bader charges (216 atoms): 466 s on 16 vCPUs (AMD EPYC).", "r²SCAN single point in VASP, and its Bader charges in critic2 (216 atoms): 447 s on 16 vCPUs (Intel Xeon).", "r²SCAN single points without a core hole and with each, in VASP, from a semilocal warm-up, 4 runs (216 atoms): 488 to 1,109 s each on 16 vCPUs (AMD EPYC, Intel Xeon).", "HSE06 single point without a core hole, in VASP, from a semilocal warm-up, 4 runs (216 atoms): 1,007 to 1,251 s each on 16 vCPUs (AMD EPYC).", "HSE06 single point with a core hole, in VASP, from a semilocal warm-up, 6 runs (216 atoms): 796 to 1,404 s each on 16 vCPUs (AMD EPYC).", "PBEsol single points without a core hole and with each, in VASP, from a semilocal warm-up, 4 runs (216 atoms): 215 to 483 s each on 16 vCPUs (AMD EPYC, Intel Xeon).", "PBEsol single point without a core hole, in VASP, from a semilocal warm-up (216 atoms): 156 s on 16 vCPUs (AMD EPYC)."]}